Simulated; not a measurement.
{"subject": "A step of wet etching: the In–O bond of In(OH)₂(H₂O)–OSi(OH)₃, attacked in water by H₃PO₄, with 3 further water molecules", "context": "The cluster is a free molecule that stands for one site of a silicate of In, with no lattice to hold it. A metal starts with at most four neighbours here, fewer than it has in many solids, and so may react far more easily than its film. Its levels include its uptake of water, which is taken to be fast, so they aren't like for like with a nonmetal's. It can take up only the case's own few waters, which it shares with any second metal, so it may still have too few. The etchant is met in hot phosphoric acid. Clusters and etchants are crossed systematically, so this needn't be a workable etch, and one step's rate isn't a film's etch rate.", "cluster_smiles": "O[Si](O)(O)[O:2][In:1]([OH])([OH])<-[OH2]", "etchant_smiles": "[OH:3]P(O)(O)=O", "numbered_atoms": "1 is the centre, 2 leaves it, and 3 or an atom like it attacks. Protons on N, O, S and halogens are free to move, so the names are of the starting forms.", "total_charge": 0, "method": {"search": "A learned potential (OrbMol-v2), with a correction for the solvent that we fitted to DFT, searched at random for the complexes, intermediates and saddles, with protons passing directly or by way of the other molecules. It kept only paths on which the named etchant breaks the named bond, though a water may bind the centre too, and which leave the cluster's other bonds whole. So an attack by another of the molecules, on another bond or on a capping group may be faster. It also left out structures with a further bridge to a metal, which can be much lower. Most of that search ran on a quicker network that we taught to copy the potential, which then refined the lowest. A second search tried more of the waters on each metal, and other ways of sharing them and their protons, at the minima and saddles of the likelier paths, and a third did so again at those that then seemed to decide the barrier. DFT converged those that seemed clearly lower, and ωB97M-V chose among them. B3LYP-D4 binds each of a metal's ligands about 10 kJ/mol more weakly than ωB97M-V. That, and its liking for H₃O⁺, were then allowed for in choosing those forms, the paths and the side wells. All structures are closed shells, so no path by way of radicals, or of the solid's own electrons and holes, was searched.", "structures_and_vibrations": "B3LYP-D4 in PySCF, in a C-PCM continuum of water with SMD's radii (but at least 2 Å for metals), then converged the lowest candidates, followed each saddle downhill to both its ends by relaxations in short steps, and gave the vibrations, by differences of its forces. Its basis is def2-SVP on H to F, and def2-TZVP on heavier atoms without the main groups' f functions, with diffuse functions on N, chalcogens and halogens. Every structure, vibration and energy here is from DFT or beyond. ", "energies": "Final energies are single points by PySCF, in the def2-TZVPD basis with density fitting, in SMD's continuum of water at 25 °C, with SMD18's radii for Br and I and at least 2 Å for each metal. Elements past Kr have def2's scalar-relativistic core potentials, and there is no other relativity, no spin–orbit coupling and no counterpoise correction. The second continuum is C-PCM, with 1.2 times the van der Waals radii (1.32 Å for H, and at least 2.4 Å for metals) and no surface tensions. The values in a vacuum are on the same structures. There most ions with two or more negative charges don't bind their last electrons, which only the basis holds in. CCSD(T) is a composite estimate of its basis limit in a vacuum, with ωB97M-V's solvation energy added: Hartree–Fock in quadruple zeta, MP2's correlation extrapolated from triple and quadruple zeta (both by PySCF), and Psi4's DLPNO-CCSD(T) less its local MP2 in triple zeta, with its normal cut-offs, but for a tight one on pairs and looser ones on triples. The bases are jun-cc-pV(n+d)Z for H, B to F and Al to Cl, cc-pwCVnZ for the d block, and aug-cc-pwCVnZ less its highest diffuse shell for the heavier p block, with core potentials from Cu on. The d block's outer cores and the heavier p block's d shells are correlated, and other cores are frozen. On 14 small reactions of ours, the local approximation was 0.014 eV (0.6% of their mean size) from canonical CCSD(T) on average, and at most 0.04 eV (3%), and bound every complex a little too weakly.", "charges_and_bond_orders": "Charges, Wiberg's bond orders (both in intrinsic atomic orbitals) and frontier levels are ωB97M-V's in SMD. Atoms are numbered by their lines in that point's own structure, and angles are in degrees.", "free_energies": "A free energy adds to each method's energy the zero-point and thermal terms of a rigid rotor and harmonic oscillator, with Grimme's free-rotor entropy for soft modes, at 1 mol/L. Each state is the lowest arrangement that was found for it, with no symmetry number or entropy of conformers, so values are for one bond. Changes of conformer and of hydrogen bonds, the moves of protons away from an intermediate's centre or within the reactants' and products' complexes, and a metal's uptake of water are all taken to be fast.", "barriers_and_rates": "The barrier is the largest rise in free energy along the path, from the separate reactants, their complex, or any intermediate that is reached before that rise's top. B3LYP-D4, with estimated thermal terms, judges which minima off the path are so reached. But where such a minimum seemed deep enough to raise the barrier, and its way in lay within about 30 kJ/mol of that top, ωB97M-V at 25 °C settles it for all methods. Every method's barrier is along the path that is lowest by ωB97M-V, which needn't be its own lowest. Rates are Eyring's, with no tunnelling or recrossing. The continuum is that of pure water at 25 °C at every temperature, which is a rough stand-in for a hot or concentrated bath, and its own entropy is counted in the energy. Bringing molecules together costs a gas's entropy here, so a barrier from the separate reactants probably grows too fast with temperature, by roughly 15 kJ/mol in 100 K, and these rates give no reliable activation energy."}, "known_errors": "These calculations missed their check against measurements, in every method. On 31 measured rates of molecules in water, ωB97M-V's barriers are 13 kJ/mol (17%) off on average, which is over a hundredfold in rate. It orders 49 of 53 clearly different pairs of molecules' rates rightly, but its differences are about as far off as the measured ones are large. Against 19 etch rates of Si, Ge and their compounds, each taken as one site's barrier, it's 27 kJ/mol (30%) off, and orders only 16 of 21 clear pairs rightly, so it doesn't predict selectivities. Its 22 activation energies are 30 kJ/mol (51%) too low on average. No molecule tested an oxidation, fluoride's attack on Si, or any bond of Si or Ge but Si–O, and nothing tested HfO₂, ZrO₂, a low-k film or any III–V compound but AlN. For metals, ωB97M-V's barriers are 15 kJ/mol (29%) too low on average for eight exchanges on dissolved Al and Ga. Against nine etch rates of metals' oxides they are 44 (54%) too low, and order only 8 of 14 clear pairs rightly. In our own tests, three new searches in place of the one, with an earlier and less thorough way of following them up, moved 102 barriers by 4 kJ/mol (6%) on average, 13 of them by over 10, and by at most 26. Converging and vibrating the structures again in a triple-zeta basis on every atom moved 21 smaller cases' barriers by 1.2 kJ/mol (1.4%) on average, and by at most 4. The forces leave out the grid's response. Adding it, on a finer grid, moved 34 structures' free energies by 0.3 kJ/mol on average (0.4% of a typical barrier), and by at most 3.", "separate_reactants": {"about": "The zero of every level is the cluster alone at 1 mol/L, and the etchant together with its waters at 1 mol/L, each in the continuum. Its metal has taken up no more water there, so the other levels include any that it then binds.", "cluster": {"centre": "In6", "centre's_charge": 1.67, "centre's_neighbours": [{"atoms": "In6–O5", "group": "O(Si), which leaves", "length_ang": 2.059, "bond_order": 0.5, "charge": -1.08, "hydrogen_bonds_accepted": 0}, {"atoms": "In6–O7", "group": "OH", "length_ang": 2.037, "bond_order": 0.63, "charge": -0.98, "hydrogen_bonds_accepted": 0, "angle_from_the_leaving_atom": 112}, {"atoms": "In6–O8", "group": "OH₂", "length_ang": 2.235, "bond_order": 0.29, "charge": -0.74, "hydrogen_bonds_accepted": 0, "angle_from_the_leaving_atom": 94}, {"atoms": "In6–O9", "group": "OH", "length_ang": 2.036, "bond_order": 0.63, "charge": -0.98, "hydrogen_bonds_accepted": 0, "angle_from_the_leaving_atom": 109}], "highest_filled_eV": -10.8, "lowest_empty_eV": 0.051}, "etchant_with_its_waters": {"molecules": "H₃PO₄ + 3 H₂O", "highest_filled_eV": -11.023, "imaginary_modes_counted_as_real_per_cm": ["14i"]}}, "mechanism": "binding first: the metal takes a new group, beside its waters or in place of one, and the bond breaks afterwards", "lowest_path_found": [{"point": "the reactants' complex", "molecules": "InSiH₁₂O₉⁺ + H₂PO₄⁻ + H₂O", "free_energy_at_25_C_kJ_per_mol": {"ωB97M-V": -63.9, "PBE0-D3(BJ)": -58.6, "r²SCAN-D4": -75.8, "LC-ωPBE-D3(BJ)": -59.9, "ωB97M-V in C-PCM": -66.5}, "energy_without_thermal_terms_by_ωB97M-V_kJ_per_mol": -150.6, "centre": "In6", "centre's_charge": 1.6, "centre's_neighbours": [{"atoms": "In6–O5", "group": "O(Si), which leaves", "length_ang": 2.132, "bond_order": 0.42, "charge": -1.04, "hydrogen_bonds_accepted": 1}, {"atoms": "In6–O7", "group": "OH₂", "length_ang": 2.232, "bond_order": 0.31, "charge": -0.73, "hydrogen_bonds_accepted": 0, "angle_from_the_leaving_atom": 93}, {"atoms": "In6–O8", "group": "OH", "length_ang": 2.09, "bond_order": 0.52, "charge": -0.94, "hydrogen_bonds_accepted": 1, "angle_from_the_leaving_atom": 95}, {"atoms": "In6–O9", "group": "OH₂", "length_ang": 2.229, "bond_order": 0.32, "charge": -0.75, "hydrogen_bonds_accepted": 0, "angle_from_the_leaving_atom": 96}, {"atoms": "In6–O15", "group": "OH₂", "length_ang": 2.272, "bond_order": 0.27, "charge": -0.71, "hydrogen_bonds_accepted": 0, "angle_from_the_leaving_atom": 88}, {"atoms": "In6–O17", "group": "OH₂", "length_ang": 2.275, "bond_order": 0.27, "charge": -0.71, "hydrogen_bonds_accepted": 0, "angle_from_the_leaving_atom": 170}]}, {"point": "saddle 1", "what": "Between the two ends of its descents, In6–O14 forms.", "unstable_mode_per_cm": "66i", "that_mode_mostly_changes": ["In6–O14"], "free_energy_at_25_C_kJ_per_mol": {"ωB97M-V": -48.9, "PBE0-D3(BJ)": -37.4, "r²SCAN-D4": -57.2, "LC-ωPBE-D3(BJ)": -39.7, "ωB97M-V in C-PCM": -62.3}, "energy_without_thermal_terms_by_ωB97M-V_kJ_per_mol": -135.5, "centre": "In6", "centre's_charge": 1.56, "centre's_neighbours": [{"atoms": "In6–O5", "group": "O(Si), which leaves", "length_ang": 2.083, "bond_order": 0.47, "charge": -1.04, "hydrogen_bonds_accepted": 1}, {"atoms": "In6–O7", "group": "OH₂", "length_ang": 2.343, "bond_order": 0.24, "charge": -0.73, "hydrogen_bonds_accepted": 0, "angle_from_the_leaving_atom": 89}, {"atoms": "In6–O8", "group": "OH₂", "length_ang": 2.319, "bond_order": 0.25, "charge": -0.71, "hydrogen_bonds_accepted": 0, "angle_from_the_leaving_atom": 94}, {"atoms": "In6–O9", "group": "OH₂", "length_ang": 2.308, "bond_order": 0.27, "charge": -0.73, "hydrogen_bonds_accepted": 0, "angle_from_the_leaving_atom": 92}, {"atoms": "In6–O14", "group": "O(P)", "length_ang": 2.662, "bond_order": 0.15, "charge": -1.02, "hydrogen_bonds_accepted": 2, "angle_from_the_leaving_atom": 84}, {"atoms": "In6–O15", "group": "OH₂", "length_ang": 2.336, "bond_order": 0.26, "charge": -0.74, "hydrogen_bonds_accepted": 0, "angle_from_the_leaving_atom": 88}, {"atoms": "In6–O17", "group": "OH", "length_ang": 2.073, "bond_order": 0.53, "charge": -0.9, "hydrogen_bonds_accepted": 1, "angle_from_the_leaving_atom": 169}]}, {"point": "intermediate 1", "what": "an intermediate with the bond whole, and a new group other than water on the metal", "molecules": "InSiH₁₂PO₁₂ + 2 H₂O", "free_energy_at_25_C_kJ_per_mol": {"ωB97M-V": -92.1, "PBE0-D3(BJ)": -86.9, "r²SCAN-D4": -103.2, "LC-ωPBE-D3(BJ)": -89.1, "ωB97M-V in C-PCM": -95.1}, "energy_without_thermal_terms_by_ωB97M-V_kJ_per_mol": -179.2, "centre": "In6", "centre's_charge": 1.6, "centre's_neighbours": [{"atoms": "In6–O5", "group": "O(Si), which leaves", "length_ang": 2.113, "bond_order": 0.44, "charge": -1.05, "hydrogen_bonds_accepted": 1}, {"atoms": "In6–O7", "group": "OH₂", "length_ang": 2.226, "bond_order": 0.31, "charge": -0.73, "hydrogen_bonds_accepted": 0, "angle_from_the_leaving_atom": 91}, {"atoms": "In6–O8", "group": "OH₂", "length_ang": 2.249, "bond_order": 0.29, "charge": -0.73, "hydrogen_bonds_accepted": 0, "angle_from_the_leaving_atom": 88}, {"atoms": "In6–O9", "group": "OH₂", "length_ang": 2.239, "bond_order": 0.3, "charge": -0.74, "hydrogen_bonds_accepted": 0, "angle_from_the_leaving_atom": 94}, {"atoms": "In6–O14", "group": "O(P)", "length_ang": 2.125, "bond_order": 0.43, "charge": -1.03, "hydrogen_bonds_accepted": 0, "angle_from_the_leaving_atom": 95}, {"atoms": "In6–O17", "group": "OH₂", "length_ang": 2.211, "bond_order": 0.32, "charge": -0.73, "hydrogen_bonds_accepted": 0, "angle_from_the_leaving_atom": 176}]}, {"point": "saddle 2", "what": "Between the two ends of its descents, H21 moves from O7 to O15 and H25 moves from O15 to O5.", "unstable_mode_per_cm": "662i", "that_mode_mostly_changes": ["O5–H25", "O15–H25"], "free_energy_at_25_C_kJ_per_mol": {"ωB97M-V": -61.9, "PBE0-D3(BJ)": -64.8, "r²SCAN-D4": -84.9, "LC-ωPBE-D3(BJ)": -63.4, "ωB97M-V in C-PCM": -69.8}, "energy_without_thermal_terms_by_ωB97M-V_kJ_per_mol": -137.9, "centre": "In6", "centre's_charge": 1.59, "centre's_neighbours": [{"atoms": "In6–O5", "group": "O(Si), which leaves", "length_ang": 2.209, "bond_order": 0.33, "charge": -0.98, "hydrogen_bonds_accepted": 1}, {"atoms": "In6–O7", "group": "OH", "length_ang": 2.112, "bond_order": 0.48, "charge": -0.9, "hydrogen_bonds_accepted": 1, "angle_from_the_leaving_atom": 90}, {"atoms": "In6–O8", "group": "OH₂", "length_ang": 2.266, "bond_order": 0.28, "charge": -0.73, "hydrogen_bonds_accepted": 0, "angle_from_the_leaving_atom": 86}, {"atoms": "In6–O9", "group": "OH₂", "length_ang": 2.253, "bond_order": 0.3, "charge": -0.74, "hydrogen_bonds_accepted": 0, "angle_from_the_leaving_atom": 94}, {"atoms": "In6–O14", "group": "O(P)", "length_ang": 2.121, "bond_order": 0.43, "charge": -1.03, "hydrogen_bonds_accepted": 0, "angle_from_the_leaving_atom": 89}, {"atoms": "In6–O17", "group": "OH₂", "length_ang": 2.232, "bond_order": 0.31, "charge": -0.73, "hydrogen_bonds_accepted": 0, "angle_from_the_leaving_atom": 175}], "other_changing_bonds": [{"atoms": "O5–H25", "length_ang": 1.253, "bond_order": 0.37}, {"atoms": "O7–H21", "length_ang": 1.44, "bond_order": 0.25}, {"atoms": "O15–H21", "length_ang": 1.066, "bond_order": 0.59}, {"atoms": "O15–H25", "length_ang": 1.17, "bond_order": 0.46}]}, {"point": "intermediate 2", "what": "an intermediate with the bond whole, and a new group other than water on the metal", "molecules": "InSiH₁₂PO₁₂ + 2 H₂O", "free_energy_at_25_C_kJ_per_mol": {"ωB97M-V": -76.6, "PBE0-D3(BJ)": -75.5, "r²SCAN-D4": -90.7, "LC-ωPBE-D3(BJ)": -75.5, "ωB97M-V in C-PCM": -83.2}, "energy_without_thermal_terms_by_ωB97M-V_kJ_per_mol": -161.0, "centre": "In6", "centre's_charge": 1.59, "centre's_neighbours": [{"atoms": "In6–O5", "group": "OH(Si), which leaves", "length_ang": 2.268, "bond_order": 0.27, "charge": -0.89, "hydrogen_bonds_accepted": 0}, {"atoms": "In6–O7", "group": "OH", "length_ang": 2.085, "bond_order": 0.52, "charge": -0.93, "hydrogen_bonds_accepted": 1, "angle_from_the_leaving_atom": 89}, {"atoms": "In6–O8", "group": "OH₂", "length_ang": 2.23, "bond_order": 0.31, "charge": -0.74, "hydrogen_bonds_accepted": 0, "angle_from_the_leaving_atom": 88}, {"atoms": "In6–O9", "group": "OH₂", "length_ang": 2.252, "bond_order": 0.29, "charge": -0.73, "hydrogen_bonds_accepted": 0, "angle_from_the_leaving_atom": 94}, {"atoms": "In6–O14", "group": "O(P)", "length_ang": 2.107, "bond_order": 0.45, "charge": -1.03, "hydrogen_bonds_accepted": 0, "angle_from_the_leaving_atom": 89}, {"atoms": "In6–O17", "group": "OH₂", "length_ang": 2.26, "bond_order": 0.28, "charge": -0.71, "hydrogen_bonds_accepted": 0, "angle_from_the_leaving_atom": 174}]}, {"point": "saddle 3", "what": "Between the two ends of its descents, In6–O5 breaks.", "unstable_mode_per_cm": "32i", "that_mode_mostly_changes": ["O5–In6"], "free_energy_at_25_C_kJ_per_mol": {"ωB97M-V": -46.9, "PBE0-D3(BJ)": -34.0, "r²SCAN-D4": -55.6, "LC-ωPBE-D3(BJ)": -38.3, "ωB97M-V in C-PCM": -59.0}, "energy_without_thermal_terms_by_ωB97M-V_kJ_per_mol": -125.4, "centre": "In6", "centre's_charge": 1.56, "centre's_neighbours": [{"atoms": "In6–O5", "group": "OH(Si), which leaves", "length_ang": 2.552, "bond_order": 0.16, "charge": -0.9, "hydrogen_bonds_accepted": 0}, {"atoms": "In6–O7", "group": "OH", "length_ang": 2.066, "bond_order": 0.56, "charge": -0.93, "hydrogen_bonds_accepted": 1, "angle_from_the_leaving_atom": 88}, {"atoms": "In6–O8", "group": "OH₂", "length_ang": 2.33, "bond_order": 0.25, "charge": -0.73, "hydrogen_bonds_accepted": 0, "angle_from_the_leaving_atom": 74}, {"atoms": "In6–O9", "group": "OH₂", "length_ang": 2.356, "bond_order": 0.23, "charge": -0.72, "hydrogen_bonds_accepted": 0, "angle_from_the_leaving_atom": 66}, {"atoms": "In6–O14", "group": "O(P)", "length_ang": 2.079, "bond_order": 0.46, "charge": -1.03, "hydrogen_bonds_accepted": 0, "angle_from_the_leaving_atom": 83}, {"atoms": "In6–O15", "group": "OH₂", "length_ang": 2.316, "bond_order": 0.26, "charge": -0.75, "hydrogen_bonds_accepted": 0, "angle_from_the_leaving_atom": 139}, {"atoms": "In6–O17", "group": "OH₂", "length_ang": 2.337, "bond_order": 0.24, "charge": -0.72, "hydrogen_bonds_accepted": 0, "angle_from_the_leaving_atom": 147}]}, {"point": "the products' complex", "molecules": "InH₁₀PO₉ + SiH₄O₄ + H₂O", "free_energy_at_25_C_kJ_per_mol": {"ωB97M-V": -74.9, "PBE0-D3(BJ)": -69.2, "r²SCAN-D4": -86.9, "LC-ωPBE-D3(BJ)": -71.3, "ωB97M-V in C-PCM": -71.6}, "energy_without_thermal_terms_by_ωB97M-V_kJ_per_mol": -162.5, "centre": "In6", "centre's_charge": 1.6, "centre's_neighbours": [{"atoms": "In6–O5", "group": "OH(Si), which leaves", "length_ang": 3.936, "bond_order": 0, "charge": -0.95, "hydrogen_bonds_accepted": 0}, {"atoms": "In6–O7", "group": "OH₂", "length_ang": 2.228, "bond_order": 0.31, "charge": -0.73, "hydrogen_bonds_accepted": 0}, {"atoms": "In6–O8", "group": "OH", "length_ang": 2.075, "bond_order": 0.54, "charge": -0.93, "hydrogen_bonds_accepted": 1}, {"atoms": "In6–O9", "group": "OH₂", "length_ang": 2.276, "bond_order": 0.27, "charge": -0.71, "hydrogen_bonds_accepted": 0}, {"atoms": "In6–O14", "group": "O(P)", "length_ang": 2.148, "bond_order": 0.4, "charge": -1.01, "hydrogen_bonds_accepted": 1}, {"atoms": "In6–O15", "group": "OH₂", "length_ang": 2.267, "bond_order": 0.29, "charge": -0.73, "hydrogen_bonds_accepted": 0}, {"atoms": "In6–O17", "group": "OH₂", "length_ang": 2.234, "bond_order": 0.31, "charge": -0.73, "hydrogen_bonds_accepted": 0}], "imaginary_modes_counted_as_real_per_cm": ["57i"]}], "barrier": {"at_25_C_kJ_per_mol": {"ωB97M-V": 45.2, "PBE0-D3(BJ)": 52.9, "r²SCAN-D4": 47.6, "LC-ωPBE-D3(BJ)": 50.8, "ωB97M-V in C-PCM": 36.1}, "range_over_the_methods_kJ_per_mol": 16.8, "that_range_as_percent_of_ωB97M-V's_barrier": 37, "by_ωB97M-V_it_runs": "from intermediate 1 to saddle 3", "its_parts_by_ωB97M-V_kJ_per_mol": {"energy_in_a_vacuum": 54.9, "the_continuum": -1.1, "zero_point_energy": -7.3, "thermal_enthalpy": 1.3, "minus_T_times_entropy": -2.5}, "the_same_rise_by_the_structures'_B3LYP-D4_kJ_per_mol": 50.0}, "rates": [{"celsius": 25, "barrier_by_ωB97M-V_kJ_per_mol": 45.2, "log10_of_the_rate_per_second_with_1_mol_per_L_of_etchant": {"ωB97M-V": 4.9, "PBE0-D3(BJ)": 3.5, "r²SCAN-D4": 4.5, "LC-ωPBE-D3(BJ)": 3.9, "ωB97M-V in C-PCM": 6.5}}, {"celsius": 80, "barrier_by_ωB97M-V_kJ_per_mol": 44.8, "log10_of_the_rate_per_second_with_1_mol_per_L_of_etchant": {"ωB97M-V": 6.2, "PBE0-D3(BJ)": 5.1, "r²SCAN-D4": 5.9, "LC-ωPBE-D3(BJ)": 5.4, "ωB97M-V in C-PCM": 7.6}}, {"celsius": 160, "barrier_by_ωB97M-V_kJ_per_mol": 44.0, "log10_of_the_rate_per_second_with_1_mol_per_L_of_etchant": {"ωB97M-V": 7.6, "PBE0-D3(BJ)": 6.7, "r²SCAN-D4": 7.4, "LC-ωPBE-D3(BJ)": 7.0, "ωB97M-V in C-PCM": 8.7}}], "net_reaction": {"about": "That bond's reaction with the neutral reagent, between separate molecules in the continuum with no explicit water, each at 1 mol/L but for water, which is pure. Against eight measured equilibria, ωB97M-V's net reactions are 28 kJ/mol (109%) too favourable for the four in which HF replaces a borate's OH, and 6 (47%) off on average for the rest.", "smiles": "O=P(O)(O)O + O[Si](O)(O)[O][In]([OH])([OH])<-[OH2] >> O=P(O)(O)[O][In]([OH])([OH])<-[OH2] + O[Si](O)(O)O", "free_energy_at_25_C_kJ_per_mol": {"ωB97M-V": -31.8, "PBE0-D3(BJ)": -33.2, "r²SCAN-D4": -33.1, "LC-ωPBE-D3(BJ)": -31.8, "CCSD(T)": -29.9, "ωB97M-V in C-PCM": -19.9}, "energy_without_thermal_terms_by_ωB97M-V_kJ_per_mol": -36.6}, "other_saddles_or_held_points": {"about": "These are the structures' own B3LYP-D4 energies, with no thermal terms, above the reactants' complex. None is on the paths above.", "list": [{"between": ["intermediate 2", "an intermediate with the bond whole, and a new group other than water on the metal"], "is_a_saddle": true, "energy_kJ_per_mol": 17.3, "changing_bonds_ang": ["In–O 2.77"]}, {"between": ["the products' complex", "intermediate 1"], "is_a_saddle": true, "energy_kJ_per_mol": 31.7, "changing_bonds_ang": ["O–In 2.98", "O–H 1.32", "O–H 1.11"]}, {"between": ["the products' complex", "an intermediate with the bond whole, and a new group other than water on the metal"], "is_a_saddle": true, "energy_kJ_per_mol": 32.4, "changing_bonds_ang": ["O–In 3.04"]}]}, "starts_in_the_search": 10441, "series": ["M(OH)₂(H₂O)–OSi(OH)₃, in which what changes is the element M", "In(OH)₂(H₂O)–OSi(OH)₃ with each etchant"], "structures_ang": {"the separate cluster": ["O 2.637 -1.007 -1.370", "Si 1.755 -0.518 -0.073", "O 2.946 -0.268 1.030", "O 0.737 -1.738 0.425", "O 0.824 0.752 -0.333", "In -1.187 1.189 -0.263", "O -1.655 2.338 1.352", "O -1.777 -0.872 0.371", "O -1.898 1.380 -2.162", "H 2.163 -1.210 -2.189", "H 2.693 0.093 1.893", "H 1.091 -2.623 0.600", "H -2.436 2.879 1.154", "H -0.930 -1.384 0.488", "H -2.726 1.885 -2.152", "H -2.238 -0.895 1.228"], "the reactants' complex": ["O 0.692 3.166 1.957", "Si -0.187 2.149 1.005", "O -0.016 2.740 -0.525", "O -1.767 2.247 1.422", "O 0.339 0.618 1.094", "In -0.826 -1.111 0.648", "O 0.985 -2.332 0.185", "O -2.666 -0.218 1.076", "O -0.866 -0.821 -1.563", "O 1.832 -0.899 -1.851", "P 2.552 0.375 -1.450", "O 4.070 0.333 -1.964", "O 2.725 0.396 0.133", "O 1.966 1.662 -1.950", "O -0.470 -1.824 2.775", "O -1.935 1.557 -2.131", "O -1.827 -3.140 0.418", "H 0.699 2.993 2.911", "H 0.754 2.389 -1.057", "H -2.253 1.375 1.301", "H 1.459 -1.883 -0.580", "H 4.526 -0.510 -1.799", "H 0.079 -0.779 -1.866", "H -1.285 0.051 -1.821", "H -0.266 -1.093 3.383", "H 1.615 -2.363 0.923", "H 1.818 0.436 0.596", "H -1.225 -2.292 3.171", "H -3.282 -0.331 0.337", "H -1.299 2.114 -1.622", "H -1.823 1.821 -3.057", "H -1.372 -3.738 -0.200", "H -2.746 -3.086 0.103"], "saddle 1": ["O -0.120 -2.974 -0.351", "Si -0.489 -2.168 1.058", "O -0.355 -3.171 2.350", "O -2.061 -1.718 1.075", "O 0.533 -0.928 1.106", "In 0.732 0.698 -0.181", "O -0.536 1.978 1.317", "O 2.793 0.001 -0.983", "O 2.332 1.662 1.174", "O -1.949 2.464 -1.997", "P -2.634 1.098 -1.580", "O -4.111 1.264 -1.539", "O -2.203 0.040 -2.742", "O -1.920 0.540 -0.362", "O 0.314 -0.767 -1.952", "O 2.198 -0.210 3.080", "O 0.546 2.315 -1.465", "H -0.694 -3.702 -0.635", "H 0.470 -3.665 2.463", "H -2.213 -0.896 0.540", "H -0.444 1.674 2.234", "H 3.493 -0.036 -0.310", "H 2.384 1.107 2.002", "H 2.068 2.551 1.462", "H 0.191 -1.671 -1.579", "H -1.400 1.633 0.997", "H -2.520 0.263 -3.634", "H -0.543 -0.547 -2.380", "H 2.779 -0.874 -1.404", "H 1.521 -0.594 2.463", "H 1.709 0.030 3.882", "H 1.057 2.148 -2.272", "H -0.927 2.455 -1.837"], "intermediate 1": ["O -1.558 -1.357 -2.447", "Si -2.192 -1.484 -0.913", "O -3.008 -2.915 -0.907", "O -3.281 -0.312 -0.606", "O -0.917 -1.500 0.068", "In 0.796 -0.264 0.016", "O 2.109 -1.962 0.603", "O 1.073 -0.899 -2.124", "O 0.629 0.350 2.163", "O -0.415 2.661 1.564", "P -1.086 2.449 0.205", "O -2.545 2.071 0.258", "O -1.049 3.857 -0.596", "O -0.249 1.463 -0.650", "O 0.208 -3.742 1.003", "O 2.248 3.116 1.245", "O 2.661 0.916 -0.112", "H -2.141 -1.173 -3.197", "H -3.639 -3.077 -0.190", "H -2.972 0.590 -0.291", "H 1.530 -2.758 0.812", "H 1.468 -0.216 -2.691", "H 0.028 -0.221 2.669", "H 0.190 1.260 2.116", "H -0.365 -3.014 0.638", "H 2.640 -1.786 1.397", "H -0.155 4.234 -0.666", "H 0.172 -4.454 0.346", "H 0.158 -1.062 -2.477", "H 1.266 3.054 1.385", "H 2.387 3.927 0.732", "H 2.569 1.788 0.396", "H 3.439 0.463 0.252"], "saddle 2": ["O -1.556 -1.306 -2.425", "Si -2.192 -1.514 -0.910", "O -2.979 -2.954 -0.949", "O -3.262 -0.366 -0.510", "O -0.892 -1.587 0.065", "In 0.921 -0.325 0.059", "O 2.080 -2.003 0.608", "O 1.098 -0.892 -2.128", "O 0.667 0.338 2.197", "O -0.424 2.613 1.557", "P -1.068 2.361 0.194", "O -2.540 2.031 0.228", "O -0.973 3.733 -0.664", "O -0.251 1.314 -0.602", "O 0.177 -3.549 0.950", "O 2.216 3.179 1.268", "O 2.701 1.007 -0.130", "H -2.132 -1.060 -3.164", "H -3.585 -3.170 -0.224", "H -2.959 0.556 -0.237", "H 1.104 -3.030 0.866", "H 1.481 -0.188 -2.677", "H 0.075 -0.241 2.704", "H 0.205 1.234 2.128", "H -0.470 -2.680 0.509", "H 2.607 -1.814 1.399", "H -0.068 4.079 -0.730", "H 0.193 -4.284 0.314", "H 0.174 -1.029 -2.460", "H 1.236 3.075 1.404", "H 2.323 4.004 0.770", "H 2.576 1.866 0.389", "H 3.519 0.601 0.200"], "intermediate 2": ["O 1.626 2.032 2.059", "Si 2.055 0.528 1.616", "O 1.748 -0.628 2.714", "O 3.658 0.668 1.318", "O 1.203 0.070 0.266", "In -0.704 -1.156 0.187", "O 0.019 -2.336 1.747", "O 0.234 -2.369 -1.432", "O -1.720 0.038 1.803", "O 0.646 1.451 -1.781", "P -0.881 1.564 -1.724", "O -1.397 2.782 -1.002", "O -1.433 1.708 -3.236", "O -1.485 0.241 -1.182", "O -0.983 2.575 1.601", "O 1.453 -0.764 -3.112", "O -2.579 -2.380 -0.116", "H 0.677 2.293 1.934", "H 1.109 -1.360 2.425", "H 4.177 -0.144 1.212", "H 0.464 -3.121 1.394", "H 0.723 -1.797 -2.108", "H -1.492 1.015 1.793", "H -1.508 -0.282 2.695", "H -1.450 3.264 2.097", "H 2.419 -0.836 -3.068", "H -1.144 0.989 -3.823", "H 1.123 0.696 -0.546", "H -0.410 -2.896 -1.932", "H 1.230 0.105 -2.685", "H -1.159 2.745 0.626", "H -2.882 -2.836 0.689", "H -3.339 -1.859 -0.427"], "saddle 3": ["O -3.568 -1.675 -1.091", "Si -2.411 -0.545 -0.837", "O -3.070 0.751 -0.148", "O -1.718 -0.267 -2.307", "O -1.175 -1.138 0.064", "In 1.159 -0.134 0.309", "O 1.845 -2.017 0.814", "O 0.938 -0.692 -1.943", "O -0.088 -0.189 2.308", "O 0.668 3.133 1.684", "P -0.275 2.835 0.540", "O -1.742 2.701 0.895", "O -0.106 4.099 -0.466", "O 0.193 1.606 -0.293", "O 2.370 1.164 1.795", "O -0.233 -3.552 0.237", "O 3.175 0.411 -0.739", "H -4.204 -1.860 -0.383", "H -2.517 1.506 0.248", "H -2.200 0.196 -3.007", "H 2.662 -2.204 0.327", "H 0.009 -0.541 -2.244", "H 0.335 -0.690 3.024", "H -0.874 -0.702 2.046", "H 1.786 1.987 1.873", "H 0.645 -3.104 0.431", "H -0.740 4.090 -1.202", "H -0.951 -2.122 0.054", "H 1.110 -1.636 -2.090", "H -0.112 -4.010 -0.609", "H 2.405 0.773 2.683", "H 3.068 0.667 -1.670", "H 3.615 1.160 -0.303"], "the products' complex": ["O -2.600 -0.287 -1.735", "Si -3.246 -0.843 -0.333", "O -4.866 -0.996 -0.495", "O -2.834 0.189 0.885", "O -2.726 -2.339 0.038", "In 0.902 -0.860 0.412", "O 2.634 -0.809 -0.987", "O -0.128 -2.504 -0.324", "O 2.185 -2.175 1.755", "O 0.968 2.663 0.016", "P -0.326 2.093 -0.552", "O -1.584 2.401 0.219", "O -0.567 2.734 -2.017", "O -0.164 0.561 -0.797", "O -0.560 -0.606 2.126", "O 3.016 1.732 -1.592", "O 1.988 0.776 1.479", "H -1.661 -0.003 -1.619", "H -5.401 -0.194 -0.590", "H -2.434 1.079 0.628", "H 2.827 0.142 -1.265", "H -1.731 -2.477 -0.070", "H 1.698 -2.922 2.142", "H 2.581 -1.704 2.509", "H -1.452 -0.327 1.779", "H 2.479 -1.310 -1.805", "H 0.188 2.624 -2.619", "H -0.291 0.088 2.750", "H 0.258 -3.328 0.009", "H 3.872 2.080 -1.301", "H 2.341 2.172 -1.017", "H 2.951 0.728 1.363", "H 1.685 1.620 1.010"]}, "run_times": ["search by a learned potential (OrbMol-v2) plus a model of solvation (33 atoms): 1,087 s on 32 vCPUs (AMD EPYC).", "convergence of saddles, with the descents to their ends, by B3LYP-D4 in C-PCM water, in PySCF, 10 runs (33 atoms): 424 to 1,917 s each on 16 vCPUs (AMD EPYC, Intel Xeon).", "relaxation of the lowest candidates by B3LYP-D4 in C-PCM water, in PySCF, 5 runs (33 atoms): 400 to 1,128 s each on 16 vCPUs (AMD EPYC, Intel Xeon).", "search by a learned potential (OrbMol-v2) plus a model of solvation, 7 runs (15 to 33 atoms): 76 to 3,226 s each on 16 vCPUs (AMD EPYC, Intel Xeon).", "vibrations by B3LYP-D4 in C-PCM water, in PySCF, 8 runs (33 atoms): 1,420 to 2,395 s each on 32 vCPUs (AMD EPYC, Intel Xeon).", "def2-TZVPD single points in PySCF, in four functionals in SMD water, and in ωB97M-V also in C-PCM and a vacuum, 15 runs (33 atoms): 1,425 to 2,191 s each on 8 vCPUs (AMD EPYC, Intel Xeon).", "relaxation of the lowest candidates by B3LYP-D4 in C-PCM water, in PySCF, 2 runs (15 to 16 atoms): 216 to 322 s each on 8 vCPUs (AMD EPYC).", "vibrations by B3LYP-D4 in C-PCM water, in PySCF, 4 runs (15 to 17 atoms): 170 to 230 s each on 16 vCPUs (AMD EPYC).", "relaxation of the lowest candidates by B3LYP-D4 in C-PCM water, in PySCF, 4 runs (8 to 17 atoms): 57 to 276 s each on 4 vCPUs (AMD EPYC, Intel Xeon).", "def2-TZVPD single points in PySCF, in four functionals in SMD water, and in ωB97M-V also in C-PCM and a vacuum, 6 runs (8 to 17 atoms): 118 to 382 s each on 4 vCPUs (AMD EPYC, Intel Xeon).", "search by a learned potential (OrbMol-v2) plus a model of solvation, 2 runs (8 to 9 atoms): 161 to 208 s each on 4 vCPUs (AMD EPYC).", "vibrations by B3LYP-D4 in C-PCM water, in PySCF, 2 runs (8 to 9 atoms): 62 to 79 s each on 4 vCPUs (AMD EPYC)."]}